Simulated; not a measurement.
{"film": "amorphous Ga–Zn oxide (Ga:Zn = 1:1)", "defect": "one H in an oxygen vacancy", "method": "Plane-wave PAW DFT in VASP 6.6.1, with the potentials In_d, Ga_d_GW, Zn, O and H, at 450 eV, in a periodic amorphous cell of about 72 metal atoms, made self-consistent at the one k-point (¼, ¼, ¼). Each run begins with a rough one in PBEsol, which in a charged cell gives a BRMIX warning, as it starts from neutral atoms. Every run is a single point at a structure that r²SCAN relaxed in our DFT code, in a cell that a learned potential had quenched. A defect's structure is a minimum from a search about one site. It needn't be the lowest there, nor its charge the stable one. The cell has one defect for about 100 O, and a uniform background cancels any charge. Its O are matched to the perfect film's by the least movement, which also names any vacant site, and a distance from the defect is from the nearest of that site and its H. r²SCAN and LAK are meta-GGAs, and HSE06 is a screened hybrid. A quadrupole coupling, as NMR sees it, is C_Q = eQV_zz/h, where V_zz is the largest principal value in size of the electric field gradient at the nucleus, with the atoms at rest and no spin. η is that tensor's asymmetry, from 0 to 1, and near 1 the sign of C_Q means little. Q is 2.85783 for ²H, −25.58 for ¹⁷O, 772 for ¹¹⁵In, 107 for ⁷¹Ga and 122 for ⁶⁷Zn, in mb (Pyykkö, Mol. Phys. 116, 1328, 2018), the last good to 8%. The cores are frozen, so their polarisation is left out. The atoms described are any H, any hydroxyl's O, the nearest metal to any H on metal and, where electrons are trapped, the nearby metal or pair of metals whose spheres gain most s electrons in r²SCAN. Beside an H, those must also match the metals that hold the electrons in our DFT code. If that leaves no O or no metal, the most changed one is added, which is that within 4 Å whose 1s level the defect moves most, up or down. In, Ga and Zn count as bonded to O within 2.65, 2.35 and 2.5 Å, and to H within 2.45, 2.2 and 2.25, and H to O within 1.3.", "film's_making": "The film is modelled by 8 cubic, periodic and stoichiometric cells of 162 atoms, with no surface and no hydrogen of their own. A learned potential cooled each from a melt, at 10 K/ps from 1,900 to 700 K, at no pressure. r²SCAN relaxed the cells to zero pressure, though a cube keeps a shear stress of about 1 GPa, and aged them: it put a vacancy (neutral, and +2) or a proton at each O, or a hydride beside each metal atom, relaxed, undid that and relaxed again, and kept any form that was over 0.04 eV lower with no O–O or metal–metal bond. A wider search can still find lower ones. A sputtered or ALD film isn't made so, and its structure may differ.", "known_errors": "Against PySCF's r²SCAN with all electrons in 11 small molecules, the gradients at In, Ga and Zn were on average 10 to 12% too small with the usual potentials, and 2 to 4% with semicore ones, which free the next s and p shells. With either they were about 4% too small at O, and 3% too large at H. In four cells of amorphous InGaZnO₄, semicore potentials raised In's by 10%, Ga's by 9% and Zn's by 4%. No value here is corrected for that. In five defects' cells with the usual potentials, a cutoff of 600 eV or four k-points moved an element's in r²SCAN by under 1% on average. No larger cell was tried, and no second code has repeated a film.", "lab_check": "Against seven measured couplings of Zn, Ga and O in crystalline oxides and hydroxides, r²SCAN's median miss was 20%, which misses our bar of 15%, LAK's 20% and HSE06's 18%. r²SCAN's were 20 to 26% too small at three Ga, 43% at the one Zn, and up to 17% too large at three O. With semicore potentials, which we tried afterwards, its median miss was 18%. We found none at In or H, or in a film.", "series": "Quadrupole couplings: single H atoms in oxygen vacancies in amorphous Ga–Zn oxide (Ga:Zn = 1:1)", "cell": {"name": "cell 8, site 152", "atoms_with_no_defect": "Ga36 Zn36 O90", "side_Å": 12.65, "film's_density_g/cm³": 5.17}, "charge": "−1", "hydrogen_is": "H on metal", "metals_about_the_vacant_site_in_the_perfect_film": "Ga2Zn", "atoms_within_4_Å_of_the_defect_or_described_below,_by_their_numbers_in_this_cell,_xyz_in_Å": "the vacant site: 0.41 -0.31 0.65; H 161: 0.00 0.00 0.00; Ga 19: 0.98 -0.64 -1.06; Ga 28: -0.83 0.03 1.98; Zn 66: 1.39 0.15 2.74; Zn 63: -1.83 -0.17 -1.74; O 94: -0.26 -1.09 -2.39; O 148: 2.86 0.45 1.55; O 125: 1.92 -2.15 -0.69; O 82: 2.20 0.69 -1.56; O 119: -2.40 -0.67 1.47; Zn 52: 2.58 1.68 0.08; O 115: -1.28 1.88 1.96; O 103: -2.33 1.60 -1.31; O 126: 1.12 2.93 0.47; O 124: -0.45 -3.30 -0.14; Ga 17: 1.27 -3.57 0.45; O 80: 2.06 -3.03 2.06; Ga 12: 0.25 2.91 2.08; O 158: -2.76 -1.93 -1.28; Zn 68: -1.10 2.90 -1.88; Ga 31: -3.06 -2.11 0.51; Zn 56: -1.25 -3.07 -1.86; O 99: 1.24 2.18 3.43; O 77: 1.53 -1.07 4.37", "about_this_form": ["Its H is bonded as at charge +1, and metals nearby trap the two further electrons. Except in Ga-rich films with no In, such forms nearly always lie over their site's form at +1 in HSE06, even with the Fermi level at the conduction edge."], "nuclei": [{"nucleus": "²H of atom 161", "is": "an H on metal", "neighbours_(and_how_many_O_each_metal_has)": "Ga at 1.59 Å (3 O), Ga at 2.14 Å (2 O); nearest O at 2.64 and 2.78 Å", "C_Q_MHz": {"r²SCAN": 0.078, "LAK": 0.081, "HSE06": 0.079}, "η": {"r²SCAN": 0.04, "LAK": 0.04, "HSE06": 0.04}}, {"nucleus": "¹⁷O of atom 126", "is": "the most changed O within 4 Å", "neighbours_(and_how_many_O_each_metal_has)": "Ga at 1.83 Å (4 O), Zn at 1.95 Å (4 O), Zn at 1.96 Å (4 O)", "from_the_defect_Å": 3.17, "in_the_perfect_film": "Ga at 1.91 Å (4 O), Zn at 2.02 Å (4 O), Zn at 2.06 Å (4 O), Zn at 2.17 Å (4 O)", "moved_from_there_Å": 0.21, "in_the_perfect_film_in_r²SCAN": {"C_Q_MHz": -2.87, "η": 0.69}, "C_Q_MHz": {"r²SCAN": -2.35, "LAK": -2.21, "HSE06": -2.49}, "η": {"r²SCAN": 0.93, "LAK": 0.92, "HSE06": 0.93}}, {"nucleus": "⁷¹Ga of atom 19", "is": "the nearest metal to an H on metal", "neighbours": "O at 1.81, 1.87 and 1.87 Å; H at 1.59 Å; nearest metal Zn at 2.93 Å", "from_the_defect_Å": 1.59, "in_the_perfect_film": "O at 1.81, 1.85, 1.86 and 1.87 Å; nearest metal Zn at 3.02 Å", "moved_from_there_Å": 0.18, "in_the_perfect_film_in_r²SCAN": {"C_Q_MHz": 9.2, "η": 0.69}, "C_Q_MHz": {"r²SCAN": -16.2, "LAK": -16.1, "HSE06": -16.6}, "η": {"r²SCAN": 0.35, "LAK": 0.34, "HSE06": 0.36}}, {"nucleus": "⁷¹Ga of atom 28", "is": "a metal with a share of the trapped electrons", "neighbours": "O at 1.80 and 1.90 Å; H at 2.14 Å; nearest metal Zn at 2.35 Å", "from_the_defect_Å": 1.85, "in_the_perfect_film": "O at 1.80, 1.83, 1.84 and 1.84 Å; nearest metal Zn at 2.91 Å", "moved_from_there_Å": 1.29, "s_electrons_gained_in_r²SCAN": 0.21, "in_the_perfect_film_in_r²SCAN": {"C_Q_MHz": -7.7, "η": 0.84}, "C_Q_MHz": {"r²SCAN": -50.5, "LAK": -51.8, "HSE06": -52.5}, "η": {"r²SCAN": 0.96, "LAK": 0.95, "HSE06": 0.95}}, {"nucleus": "⁶⁷Zn of atom 66", "is": "a metal with a share of the trapped electrons", "neighbours": "O at 1.92, 2.04 and 2.14 Å; nearest metal Ga at 2.35 Å", "from_the_defect_Å": 2.36, "in_the_perfect_film": "O at 1.90, 1.94, 2.06 and 2.10 Å; nearest metal Ga at 2.81 Å", "moved_from_there_Å": 1.17, "s_electrons_gained_in_r²SCAN": 0.09, "in_the_perfect_film_in_r²SCAN": {"C_Q_MHz": 23.0, "η": 0.46}, "C_Q_MHz": {"r²SCAN": -21.7, "LAK": -22.3, "HSE06": -22.6}, "η": {"r²SCAN": 0.73, "LAK": 0.75, "HSE06": 0.75}}], "other_atoms_within_4_Å": {"columns": "the atom (and its neighbours), its distance from the defect in Å, C_Q in MHz in the perfect film in r²SCAN, the same here in r²SCAN, LAK and HSE06, and η here in r²SCAN", "rows": ["Zn 63 (4 O) 2.53 24.9 -27.9 -28.1 -29.3 0.60", "O 94 (Ga2Zn2) 2.64 4.67 4.02 3.84 4.12 0.50", "O 148 (GaZn2) 2.72 5.04 5.28 4.83 5.49 0.39", "O 125 (Ga2Zn) 2.73 4.29 4.70 4.30 4.92 0.59", "O 82 (Ga2Zn) 2.78 5.12 5.46 5.07 5.68 0.26", "O 119 (Ga2Zn) 2.89 3.77 4.28 3.93 4.48 0.68", "Zn 52 (4 O) 2.99 21.5 19.1 19.3 19.3 0.15", "O 115 (Ga3) 3.00 5.15 5.50 5.15 5.67 0.09", "O 103 (GaZn2) 3.11 4.10 3.91 3.74 3.95 0.08", "O 124 (Ga2Zn) 3.21 -3.48 -3.21 -2.95 -3.35 0.87", "Ga 17 (5 O) 3.38 -21.3 -20.6 -20.8 -21.5 0.72", "O 80 (Ga2Zn, was Ga2Zn2) 3.48 -1.96 5.17 4.83 5.34 0.45", "Ga 12 (4 O) 3.52 -17.3 10.1 10.0 10.5 0.95", "O 158 (GaZn3) 3.60 -3.24 -3.04 -2.86 -3.17 0.38", "Zn 68 (4 O) 3.63 22.1 34.9 35.5 35.6 0.55", "Ga 31 (4 O) 3.75 -12.1 -14.6 -14.7 -15.2 0.94", "Zn 56 (5 O) 3.80 -31.9 -30.6 -31.0 -32.0 0.89", "O 99 (Ga2Zn, was Ga2) 3.82 -6.27 5.28 4.92 5.45 0.77", "O 77 (GaZn3) 3.96 -1.46 2.55 2.48 2.65 0.61"]}, "run_times": ["r²SCAN ground state, with core levels and field gradients, in VASP, 2 runs (162 atoms): 347 to 551 s each on 16 vCPUs (AMD EPYC).", "LAK ground state, with core levels and field gradients, in VASP (162 atoms): 597 s on 16 vCPUs (Intel Xeon).", "HSE06 ground state, with core levels and field gradients, in VASP (162 atoms): 2,930 s on 16 vCPUs (Intel Xeon)."]}